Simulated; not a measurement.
{"formula": "Mg2NbIr5B2", "space_group": "P4/mbm", "property": "Bader charges", "method": {"name": "r²SCAN, with Bader's analysis of the density", "program": "our DFT code", "known_error": "In our tests on over 100 crystals, our DFT code's and VASP's mean charges of an element differed by 0.01 e in the median, and by about 0.3 e at most, in perchlorates, where our DFT code's match a calculation with all the electrons."}, "notes": ["Sites are numbered by element in the order of the structure's list, and are given only where an element's atoms differ by 0.05 e or more.", "A Bader charge is not an oxidation state: in a salt it's usually smaller, and in an alloy it also counts how the atoms share the space.", "Our own script averages the atoms' charges, and gives any maximum of the density on a bond between two like atoms of a non-metal or metalloid to those atoms.", "Electrons between the atoms, as in an electride, count as an atom's unless the density has a maximum there.", "The values leave out spin–orbit coupling."], "values": {"mean_charges_e": {"Mg": 1.67, "Nb": 1.46, "Ir": -1.0, "B": 0.11}, "charges_of_unlike_sites_e": {"Ir1": -0.77, "Ir2": -1.06}, "mean_basin_volumes_Å3": {"Mg": 5.2, "Nb": 11.7, "Ir": 20.1, "B": 6.5}}, "structure": {"cell": {"a": 9.585, "c": 2.96}, "sites": [["Mg", "4g", 0.1774, 0.6774, 0], ["Nb", "2a", 0, 0, 0], ["Ir", "2c", 0, 0.5, 0.5], ["Ir", "8j", 0.0716, 0.2205, 0.5], ["B", "4g", 0.3792, 0.8792, 0]], "relaxed_in": "r²SCAN", "starting_structure": "a calculated one from the Alexandria database"}, "ground_state": {"method": "r²SCAN", "program": "our DFT code", "energy_above_hull_meV_per_atom": 62, "magnetic_order": "none"}, "run_times": {"this_property": ["Our DFT code, r²SCAN single point with Bader charges (20 atoms, 324 k-points): 34 s on 16 vCPUs (Intel Xeon)."]}}